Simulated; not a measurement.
{"formula": "KLi2MoF6", "space_group": "C2", "property": "refractive index and optical absorption", "method": {"name": "r²SCAN+U by independent particles, moved to HSE06's gap, without excitons, local fields, phonons or spin–orbit coupling", "program": "dft", "known_error": "We have no test on magnets, and in our tests on 54 other crystals with direct gaps over 1.2 eV, it missed the refractive index measured below the gap by 3% on average."}, "notes": ["In a magnet one shift for all transitions is crude, and those within an ion's own shell, which colour many such crystals, are missing.", "The onsets share the error of HSE06's gap. In our one test on a magnet of a 4d or 5d metal HSE06's gap was about 2 eV wider than the measured one, and in 44 magnetic insulators of 3d metals it missed by 0.7 eV on average.", "The remaining notes are on the crystal's structure and ground state.", "The gap in r²SCAN+U may be too narrow, but a U on Mo or W can also open a gap in a crystal that is really a metal.", "r²SCAN+U can choose the wrong magnetic order, or give one to a crystal that really has none."], "caution": "Some of these results are doubtful; see the notes after them.", "structure": {"cell": {"a": 9.486, "b": 6.754, "c": 5.901, "beta": 128.4}, "sites": [["K", "2a", 0, 0, 0], ["Li", "4c", 0.1806, 0.1623, 0.694], ["Mo", "2b", 0, 0.6631, 0.5], ["F", "2b", 0, 0.3575, 0.5], ["F", "2b", 0, 0.9715, 0.5], ["F", "4c", 0.1699, 0.6782, 0.3941], ["F", "4c", 0.2227, 0.6695, 0.9297]], "relaxed_in": "r²SCAN+U (U = 2.7 eV on Mo)", "starting_structure": "a calculated one from the Alexandria database"}, "values": {"refractive_index_at_long_wavelengths": 1.44, "electronic_permittivity": 2.08, "refractive_index_at_589_nm": 1.45, "refractive_index_at_589_nm_by_polarisation": {"along b": 1.44, "at 18° from c": 1.45, "at 21° from a": 1.46}, "birefringence_at_long_wavelengths": 0.01, "birefringence_at_589_nm": 0.011, "abbe_number": 68, "onset_of_direct_absorption_at_1_per_μm_eV": 8.01, "onset_above_band_gap_eV": 3.49, "onset_of_direct_absorption_at_10_per_μm_eV": 8.39, "direct_absorption_at_589_nm_per_μm": 0, "efficiency_of_an_ideal_solar_cell_0.5_μm_thick_by_direct_absorption_percent": 0.0}, "ground_state": {"method": "r²SCAN+U", "program": "dft", "energy_above_hull_meV_per_atom": 32, "magnetic_order": "ferromagnetic", "kind_of_order_is_decided_in_this_method": false}, "notes_on_the_results": {"notes": ["Every transition is moved up by 0.02 eV, which makes the least direct gap 4.61 eV, as in HSE06. The band gap in HSE06 is 4.52 eV, and without phonons nothing is absorbed between the two.", "The transition across r²SCAN+U's least direct gap, at Γ, is forbidden or nearly so: its Kane energy 2|p|²/m is under 0.01 eV. No transition at that point up to 3.0 eV higher has a mean Kane energy of 1 eV.", "Direct absorption that is under 1 per μm, but can still matter in a thick piece, begins at the least direct gap of 4.61 eV.", "Some polarisation reaches 1 per μm at 5.64 eV, but from 5.69 to 7.97 eV none does, and only at 8.03 eV do they all. The first polarisation lies at 63° from c and the last at 3° from c, 60° apart. In between, the strongest absorption falls back to 0.07 per μm, at 5.90 eV.", "Up to 12 eV, the mean ε₂, smoothed by 0.1 eV, has peaks of 2.1 at 8.8 eV and 2.5 at 9.9 eV.", "A weaker band lies below the main absorption, and the onset at 1 per μm may be either's.", "The remaining notes are on the crystal's structure and ground state.", "The crystal's relaxation began in space group P1 with 10 atoms in the primitive cell, and ended within 0.03 Å of the higher symmetry of space group C2.", "The magnetic order is undecided, since the lowest states are too close to rank with confidence."]}, "run_times": {"this_property": ["HSE06 single point with band energies (10 atoms, 48 k-points, bands at 4 k-points, spin-polarised): 43 s on 16 vCPUs (Intel Xeon).", "PBEsol+U single point (10 atoms, 3×3×3 k-mesh, spin-polarised): 12 s on 4 vCPUs (Intel Xeon).", "HSE06 single point (10 atoms, 48 k-points, spin-polarised): 33 s on 16 vCPUs (Intel Xeon).", "r²SCAN+U single point with independent-particle optics (10 atoms, 7×7×7 k-mesh, 74 bands, k·p interpolation between the k-points, spin-polarised): 97 s on 16 vCPUs (Intel Xeon).", "r²SCAN+U single point with independent-particle optics (10 atoms, 7×7×7 k-mesh, 1 k-point for the optics, 25 empty bands, spin-polarised): 60 s on 16 vCPUs (Intel Xeon).", "Together these used 63 vCPU-minutes."]}}